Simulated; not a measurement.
{"formula": "B0.933Ni0.067As", "space_group": "F-43m", "property": "random alloy", "of": {"alloy": "B1-xNixAs", "x": 0.067}, "method": {"name": "r²SCAN on a special quasirandom cell of 60 atoms, at 0 K and without the entropy of mixing", "program": "The DFT code, and icet 4.0 for the arrangement", "known_error": "We have no test on such alloys, and in our tests on eight alloys of two metals, the mixing energy missed the measured or fitted one by 17 meV per atom on average, and by 48 in Cu–Au."}, "notes": ["In our tests two codes' mixing energies differed by up to 1.3 meV per atom, which here would be 0.04 eV in the interaction parameter.", "In our tests on metals, r²SCAN made strong magnets' moments 14% too large on average, and gave moments to many that have no magnetic order, which can also shift a mixing energy.", "Without a U, r²SCAN's gap in a compound with moments on an open d shell can be several times too narrow, or missing.", "The cell holds only 2 Ni atoms, so it is a rough stand-in for a random alloy.", "The distances are means over each shared site's 4 nearest atoms."], "caution": "Some of these results are doubtful; see the notes after them.", "values": {"mixing_energy_meV_per_atom": 38.3, "interaction_parameter_eV_per_shared_site": 1.232, "formation_energy_eV_per_atom": -0.056, "net_spin_moment_μB_per_atom": 0.03, "mean_sizes_of_spin_moments_in_atomic_spheres_μB": {"Ni": 0.46}, "density_g_per_cm3": 5.29, "volume_Å3_per_atom": 13.97, "volume_above_vegards_law_percent": 0.1, "mean_nearest_neighbour_distances_Å": {"B–As": 2.08, "Ni–As": 2.22}}, "structure": {"cell": {"a": 4.817}, "sites": [[{"B": 0.933, "Ni": 0.067}, "4a", 0, 0, 0], ["As", "4c", 0.25, 0.25, 0.25]], "relaxed_in": "r²SCAN", "starting_structure": "one between the relaxed BAs and NiAs, both begun in the structure of BAs, which is a measured one from the Crystallography Open Database"}, "ground_state": {"method": "r²SCAN", "program": "dft", "energy_above_hull_meV_per_atom": 86}, "notes_on_the_results": {"notes": ["The cell has no gap in r²SCAN, so HSE06 wasn't run.", "By a learned potential, NiAs would distort in this structure and gain 198 meV per atom. Its energy and volume leave that out, while the alloy's cell was free to distort, so the mixing energy may be too low, and the departure from Vegard's law may be the distortion's.", "Among measured and predicted phases the hull is of B6As (R-3m), As and NiAs2 (Pnnm), and lies 48 meV per atom below the end members in this structure, from which the mixing energy is taken.", "The mixing energy takes the end members on the cell's own k-points, and would be 38.3 meV per atom with them on their usual meshes. In our tests on small cells of metals, the k-points left errors of up to 4 meV per atom in the mixing energy.", "Neither end member was found to have moments, and the cell was started with parallel spins on Ni. Another cell, which was started without spin, gave a mixing energy of 38.6 meV per atom, at x = 0.0667. No other start was tried, so a lower state may exist.", "The structure is the supercell's average, in BAs's symmetry, and the atoms lie up to 0.33 Å from its sites. A learned potential took the relaxation's first steps, and DFT finished it.", "The formation energy is relative to α-rhombohedral B, ferromagnetic fcc Ni and black As (not its usual form)."]}, "run_times": {"this_property": ["r²SCAN single point, 2 runs (2 atoms): 2 s (7×7×7 k-mesh, spin-polarised) and 3 s (11×11×11 k-mesh) on 4 vCPUs (AMD EPYC).", "r²SCAN relaxation (2 atoms, 7×7×7 k-mesh, 4 steps): 3 s on 4 vCPUs (Intel Xeon 6975P-C).", "r²SCAN single point with band energies, 2 runs (2 atoms, 7×7×7 k-mesh): 2 s (bands at 8 k-points) and 5 s (bands at 73 k-points) on 4 vCPUs (AMD EPYC).", "The learned potential PET-OMat, first guess at the structure, which DFT may not use (2 atoms): 12 s on 4 vCPUs (AMD EPYC).", "r²SCAN single point, 10 runs: from 4 s (2 atoms, 12×12×12 k-mesh, light settings) to 81 s (2 atoms, 3,600 k-points) on 4 vCPUs (Intel Xeon), summing to 3.1 min.", "r²SCAN single point, 2 runs (60 atoms, 120 k-points): 3.6 min and 11 min (spin-polarised) on 16 vCPUs (Intel Xeon).", "r²SCAN relaxation, 4 runs (2 atoms): from 6 s (9×9×9 k-mesh, 5 steps) to 9 s (18×18×18 k-mesh, 2 steps) on 4 vCPUs (Intel Xeon), summing to 30 s.", "r²SCAN relaxation, 2 runs (60 atoms, 60 k-points): 5.5 min (7 steps) and 8.3 min (spin-polarised, 6 steps) on 16 vCPUs (Intel Xeon).", "r²SCAN single point with band energies (2 atoms, 11×11×11 k-mesh, bands at 199 k-points): 6 s on 4 vCPUs (Intel Xeon).", "The learned potential PET-OMat, relaxations of the shaken end members, with the choice of their supercell (60 atoms): 98 s on 4 vCPUs (AMD EPYC).", "icet and the learned potential PET-OMat, search for a special quasirandom structure, and its relaxation to start DFT from (60 atoms): 20 s on 4 vCPUs (Intel Xeon).", "Together these used 7.9 vCPU-hours.", "Its runs, timed or not, include those on its pure end members."]}}